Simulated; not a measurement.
{"series": "Mg in place of Si at the dislocations of 4H-SiC", "what_changes": "the dislocation", "about": "These values are gathered from the members' own records, and the series may have further members that aren't given here. A pair of members is compared in the methods that have both. The methods disagree on it if two put it in opposite orders, each by more than any stated margin, and it's otherwise too close to tell if one is within that margin. Signs are counted likewise. A percentage is null where the mean size is within the margin. Agreement between methods doesn't show that they're right.", "quantities": [{"quantity": "the binding energy at the best place found, with the Fermi level at mid-gap unless a note says otherwise, in eV (positive for attraction)", "methods_and_checks": ["Plane-wave PAW DFT, on periodic arrays of dislocations 1 to 4 nm apart. r²SCAN relaxed the structures, and the other methods are single points. This kind of calculation missed its small check against measurements. In Si, r²SCAN binds neutral O 44% and neutral B 90% more strongly than measured, and neutral Au 53% more weakly, though measurements average over sites. A weaker check of sites, mostly against images of nitride alloys, passed with 9 of 10: in eight cases in GaN, AlN and diamond (four from one experiment) r²SCAN puts the solute on the observed side of the core, as its size alone would, and in GaN it picks the dislocation that gathers more Al, but not the one that gathers more Mg. Binding energies in other hosts, and the charge levels, are unchecked."], "members": [{"member": "basal 30° Shockley partial (C core)", "note": "Its charge is −1 at the core and −2 in the perfect crystal.", "r²SCAN": 0.93, "HSE06": 1.03, "dielectric-dependent r²SCAN hybrid": 1.01}, {"member": "basal 30° Shockley partial (Si core)", "note": "Its charge is 0 at the core and −2 in the perfect crystal.", "r²SCAN": 1.3, "HSE06": 1.58, "dielectric-dependent r²SCAN hybrid": 1.44}, {"member": "basal 90° Shockley partial (C core; double period)", "note": "Its charge is −1 at the core and −2 in the perfect crystal.", "r²SCAN": 0.92, "HSE06": 1.03, "dielectric-dependent r²SCAN hybrid": 0.99}, {"member": "basal 90° Shockley partial (C core; single period)", "note": "Its charge is −1 at the core and −2 in the perfect crystal.", "r²SCAN": 0.93, "HSE06": 1.02, "dielectric-dependent r²SCAN hybrid": 1.01}, {"member": "basal 90° Shockley partial (Si core; double period)", "note": "Its charge is 0 at the core and −2 in the perfect crystal.", "r²SCAN": 1.52, "HSE06": 1.78, "dielectric-dependent r²SCAN hybrid": 1.64}, {"member": "basal 90° Shockley partial (Si core; single period)", "note": "Its charge is 0 at the core and −2 in the perfect crystal. Its record lists doubts.", "r²SCAN": 1.57, "HSE06": 1.81, "dielectric-dependent r²SCAN hybrid": 1.69}, {"member": "Frank partial of vacancy type (C core)", "note": "Its charge is 0 at the core and −2 in the perfect crystal. Its record lists doubts.", "r²SCAN": 2.56, "HSE06": 2.72, "dielectric-dependent r²SCAN hybrid": 2.74}, {"member": "Frank partial of vacancy type (Si core)", "note": "Its charge is 0 at the core and −2 in the perfect crystal. Its record lists doubts.", "r²SCAN": 2.6, "HSE06": 2.92, "dielectric-dependent r²SCAN hybrid": 2.83}, {"member": "threading edge (a-type) dislocation", "note": "Its charge is 0 at the core and −2 in the perfect crystal. In r²SCAN the clean cell would itself take up charge at that Fermi level, so the neutral line isn't the true reference there. Its record lists other doubts.", "r²SCAN": 3.04, "HSE06": 3.5, "dielectric-dependent r²SCAN hybrid": 3.23}], "agreement": {"margin": 0.03, "all methods": {"on_each_member's_sign": {"agree": 9, "disagree": 0}, "on_each_pair's_order": {"agree": 32, "disagree": 0, "too_close_to_tell": 4}}, "HSE06 against r²SCAN": {"on_each_member's_sign": {"agree": 9, "disagree": 0}, "on_each_pair's_order": {"agree": 32, "disagree": 0, "too_close_to_tell": 4}, "mean_difference": 0.224, "mean_absolute_difference_as_percent_of_the_mean_size": 13.1, "mean_absolute_difference_in_changes_between_members_as_percent_of_their_mean_size": 15.2}, "dielectric-dependent r²SCAN hybrid against r²SCAN": {"on_each_member's_sign": {"agree": 9, "disagree": 0}, "on_each_pair's_order": {"agree": 33, "disagree": 0, "too_close_to_tell": 3}, "mean_difference": 0.134, "mean_absolute_difference_as_percent_of_the_mean_size": 7.9, "mean_absolute_difference_in_changes_between_members_as_percent_of_their_mean_size": 7.0}}}]}